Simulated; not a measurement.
{"formula": "Bi2CrSe4Cl", "space_group": "C2/m", "property": "altermagnetism and spin splitting", "method": {"name": "r²SCAN+rVV10", "program": "dft", "known_error": "Its classing of a given order agreed with a second analysis for all 137 antiferromagnets in our tests, so it is as sure as the calculated order and structure."}, "notes": ["The values leave out spin–orbit coupling.", "The remaining notes are on the crystal's structure and ground state.", "Without spin–orbit coupling, the gap in r²SCAN+rVV10 of a compound of Pb, Bi or Po can be far wider than the real one, as it is in PbTe and Bi₂Te₃.", "With spin–orbit coupling a gap in r²SCAN+rVV10 is usually too narrow, so it needn't be nearer the real one than the gap without.", "r²SCAN+rVV10 can choose the wrong magnetic order, or give one to a crystal that really has none."], "structure": {"cell": {"a": 12.432, "b": 3.911, "c": 8.998, "beta": 116.66}, "sites": [["Bi", "4i", 0.2027, 0, 0.7272], ["Cr", "2a", 0, 0, 0], ["Se", "4i", 0.1526, 0, 0.3072], ["Se", "4i", 0.3859, 0, 0.0538], ["Cl", "2d", 0, 0.5, 0.5]], "relaxed_in": "r²SCAN+rVV10", "starting_structure": "a calculated one, made by putting other elements into a structure from the Materials Project or the Crystallography Open Database and relaxing it with the learned potential PET-OMat"}, "values": {"is_altermagnet": false, "largest_spin_moment_within_a_sphere_μB": 2.95}, "ground_state": {"method": "r²SCAN+rVV10", "program": "dft", "energy_above_hull_meV_per_atom": 12, "magnetic_order": "antiferromagnetic"}, "notes_on_the_results": {"notes": ["In the calculated order, spins are parallel out to 3.91 Å, and opposed in all of the Cr–Cr pairs at 6.52 Å and in none at 7.82 Å. The real crystal's pattern can be another.", "It isn't an altermagnet, since a translation takes one spin's atoms to the other's, which makes the two spins' bands the same at every k-point. None of the orders that were searched is one."]}}